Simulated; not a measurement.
{"formula": "La8Co2In3", "space_group": "Pmn2_1", "property": "relaxed structure and formation energy", "method": {"name": "r²SCAN", "program": "dft", "known_error": "On magnetic metals in our tests, it missed measured formation enthalpies by 0.08 eV per atom and volumes by 2% on average. Its competing phases and elements may have used any of our builds. Put on one zero, their energies agreed within 0.13 meV per atom in nine of ten, but about one magnetic run in fifty ended in another state."}, "notes": ["The hull is built from a list of measured and predicted phases of these elements, in the same method. Most of those were relaxed by a learned potential and then loosely by DFT, which in a few left the potential's cell as it was.", "In our tests the cohesive energies of 22 transition metals missed by 0.4 eV per atom on average, and a compound carries its elements' errors in proportion.", "The states at the Fermi level are averaged over about 0.1 eV.", "A label such as La1 counts that element's sites, in the structure's order.", "The formation energy is relative to double hcp La, ferromagnetic fcc Co (lower in r²SCAN than its usual form) and tetragonal In.", "Our list of phases has no other structure of this formula, so none was compared.", "r²SCAN puts the magnetic metals Cr, Fe and Co too low in energy beside many of their compounds, so one that has been made can seem unstable, most of all where that element is among its competing phases. In our tests, the formation energies of CoSb, Co₂P, Zr₂Co, HfCo₂, FeGe, FeSi and Cr₃Si lay about 0.1 to 0.2 eV per atom above measured ones, but those of Pt's alloys with Cr or Fe (CrPt₃, FePt, FePt₃ and Fe₃Pt) lay about as far below.", "r²SCAN can give a metal moments that are too large, or that the real one lacks, and can choose the wrong order."], "values": {"formation_energy_eV_per_atom": -0.356, "energy_above_hull_meV_per_atom": 22, "cohesive_energy_eV_per_atom": 4.06, "band_gap_eV": 0.0, "states_at_fermi_level_per_eV_per_atom": 0.68, "unenhanced_sommerfeld_coefficient_mJ_per_K2_per_mol_of_atoms": 1.6, "density_g_per_cm3": 6.82, "volume_Å3_per_atom": 29.45, "magnetic_order": "antiferromagnetic", "kind_of_order_is_decided_in_this_method": true, "net_moment_μB_per_formula_unit": 0.0, "dimensions_of_bonding": 3, "is_polar": true, "nearest_neighbours_Å": {"Co–Co": 2.42, "La–Co": 2.51, "Co–In": 2.8, "La–La": 3.31, "La–In": 3.32}, "neighbours": {"La1": "8 La at 3.31 to 3.97 Å, 5 In (1 at 3.42, 2 at 3.48 and 2 at 3.65 Å) and 1 Co at 3.62 Å", "La2": "1 Co at 2.57 Å, 7 La at 3.31 to 3.97 Å and 5 In (1 at 3.54 and 4 at 3.57 Å)", "La3": "1 Co at 3.08 Å, 4 In (2 at 3.36, 1 at 3.46 and 1 at 3.82 Å) and 7 La at 3.50 to 4.00 Å", "La4": "2 Co at 2.51 and 3.10 Å, 3 In (2 at 3.32 and 1 at 3.38 Å) and 8 La at 3.62 to 4.00 Å", "La5": "2 Co at 2.75 and 3.23 Å, 7 La at 3.32 to 3.90 Å and 3 In (1 at 3.45, 1 at 3.47 and 1 at 3.87 Å)", "La6": "2 Co at 2.84 and 3.35 Å, 6 La at 3.32 to 3.83 Å and 4 In at 3.34 to 3.77 Å", "Co1": "1 Co at 2.42 Å and 6 La at 2.75 to 3.10 Å", "Co2": "1 Co at 2.42 Å, 7 La (2 at 2.51 to 2.57 and 5 at 3.23 to 3.62 Å) and 2 In at 2.80 Å", "In1": "11 La at 3.34 to 3.87 Å", "In2": "1 Co at 2.80 Å and 9 La at 3.32 to 3.65 Å"}, "lowest_mixture_of_other_formulas": [{"formula": "La8CoIn3", "space_group": "P6_3mc", "share_of_atoms": 0.923, "formation_energy_eV_per_atom": -0.41, "structure_is_by_analogy": true}, {"formula": "Co", "share_of_atoms": 0.077}], "energy_above_that_mixture_meV_per_atom": 22}, "structure": {"cell": {"a": 10.493, "b": 10.027, "c": 7.278}, "sites": [["La", "2a", 0, 0.0253, 0], ["La", "2a", 0, 0.0331, 0.4548], ["La", "2a", 0, 0.3485, 0.725], ["La", "2a", 0, 0.6584, 0.0714], ["La", "4b", 0.1977, 0.5435, 0.4461], ["La", "4b", 0.2155, 0.8151, 0.7062], ["Co", "2a", 0, 0.6499, 0.6463], ["Co", "2a", 0, 0.7838, 0.3697], ["In", "2a", 0, 0.3342, 0.2003], ["In", "4b", 0.239, 0.8456, 0.2211]], "relaxed_in": "r²SCAN", "before_relaxation": {"source": "a calculated one from the Open Quantum Materials Database", "space_group": "Pmn2_1", "cell": {"a": 10.266, "b": 10.129, "c": 7.306}, "sites": [["La", "2a", 0, 0.0347, 0], ["La", "2a", 0, 0.0415, 0.4562], ["La", "2a", 0, 0.3479, 0.7282], ["La", "2a", 0, 0.658, 0.0779], ["La", "4b", 0.1997, 0.5461, 0.4442], ["La", "4b", 0.2053, 0.8117, 0.712], ["Co", "2a", 0, 0.6268, 0.6766], ["Co", "2a", 0, 0.7706, 0.3846], ["In", "2a", 0, 0.3344, 0.2031], ["In", "4b", 0.2362, 0.852, 0.2298]]}}, "notes_on_the_results": {"notes": ["DFT reaches this structure both by itself and after a learned potential has taken the relaxation's first steps. No distortion of lower symmetry was looked for, except any that an order of spins or orbitals brings, so the crystal may be unstable against one."]}, "run_times": {"relaxation_and_ground_state": ["The learned potential PET-OMat, first guess at the structure, which DFT may not use (26 atoms): 14 s on 4 vCPUs (AMD EPYC).", "r²SCAN single point, 2 runs (26 atoms, 16 k-points, spin-polarised): 2.8 to 3.2 min each on 4 vCPUs (Intel Xeon).", "r²SCAN single point, 20 runs: from 42 s (26 atoms, 54 k-points, light settings) to 5.1 min (52 atoms, 24 k-points, spin-polarised, light settings) on 16 vCPUs, summing to 45 min.", "r²SCAN relaxation, 2 runs (26 atoms, spin-polarised): 85 s (24 k-points, 6 steps) and 5.3 min (54 k-points, 8 steps) on 16 vCPUs.", "r²SCAN single point with band energies (52 atoms, 60 k-points, bands at 57 k-points, spin-polarised): 11 min on 16 vCPUs (AMD EPYC).", "Together these used 17 vCPU-hours."]}}